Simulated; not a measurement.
{"formula": "Rb4MnBr6", "space_group": "R-3c", "property": "band gap and magnetic moments under pressure", "method": {"name": "r²SCAN+U+rVV10 (U = 1.7 eV on Mn), from cells of slightly less and more volume with the shape and atoms relaxed, at 0 K", "program": "dft", "known_error": "In our tests of r²SCAN on nine mostly stiff crystals without moments, the gap's dE/d ln V was on average 1.0 eV from the measured one and its dE/dP 7 meV per GPa, though a soft crystal's error per GPa can be many times that, and those tests say nothing of a magnet's slopes."}, "notes": ["The remaining notes are on the crystal's structure and ground state.", "In our tests on five chlorides and bromides, the gap in r²SCAN with a U was up to 1.5 eV too narrow.", "r²SCAN+U+rVV10 can choose the wrong magnetic order, or give one to a crystal that really has none."], "caution": "The crystal's structure or ground state is in some doubt; see the notes after the results.", "structure": {"cell": {"a": 12.842, "c": 16.158}, "sites": [["Rb", "6a", 0, 0, 0.25], ["Rb", "18e", 0.3738, 0, 0.25], ["Mn", "6b", 0, 0, 0], ["Br", "36f", 0.028, 0.1865, 0.4024]], "relaxed_in": "r²SCAN+U+rVV10 (U = 1.7 eV on Mn)", "starting_structure": "a calculated one from the Materials Cloud three-dimensional crystals database, as copied in the data set Massive Atomic Diversity"}, "values": {"gap_slope_with_pressure_meV_per_GPa": 109, "gap_slope_with_log_volume_eV": -1.87, "least_direct_gap_slope_with_log_volume_eV": -2.25, "log_moment_slope_with_log_volume": 0.0, "hydrostatic_bulk_modulus_GPa": 17.1}, "ground_state": {"method": "r²SCAN+U+rVV10", "program": "dft", "energy_above_hull_meV_per_atom": 0, "band_gap_eV": 4.07, "magnetic_order": "antiferromagnetic", "kind_of_order_is_decided_in_this_method": false}, "notes_on_the_results": {"notes": ["With 2% less and more volume (steps of 0.02 in ln V), and the shape and atoms relaxed, in the same magnetic order, the pressure changes by +0.36 and −0.32 GPa, which is a bulk modulus of 17.1 GPa. Each 1% of volume changes a by 0.36% and c by 0.27%.", "The r²SCAN+U+rVV10 gap changes by +37 meV when squeezed and by −38 meV when stretched, so dE/d ln V is −1.87 eV and dE/dP is 109.4 meV per GPa.", "The least direct gap changes by +45 meV when squeezed and by −45 meV when stretched, so its dE/d ln V is −2.25 eV and its dE/dP is 131.6 meV per GPa.", "The integral of the spin density's size, which is 0.46 μB per atom, changes by −0.01% when squeezed and by +0.01% when stretched, so d ln m/d ln V is 0.00.", "The remaining notes are on the crystal's structure and ground state.", "The magnetic order is undecided, since the lowest states are too close to rank with confidence. The spins lie 7.9 Å or more apart and hardly couple, so they would be paramagnetic at all but the lowest temperatures.", "The gap depends on the order: in r²SCAN+U+rVV10 and on the same k-points, another state, with a net moment of 5.0 μB per formula unit, has a gap that is 0.18 eV narrower."]}, "run_times": {"this_property": ["r²SCAN+U+rVV10 relaxation in a fixed cell, 5 runs (22 atoms, 54 k-points, spin-polarised): from 21 s (1 step) to 56 s (3 steps) on 16 vCPUs (AMD EPYC), summing to 2.9 min.", "r²SCAN+U+rVV10 single point with band energies, 3 runs (22 atoms, 54 k-points, bands at 8 k-points, spin-polarised): 15 to 20 s each on 16 vCPUs (AMD EPYC), summing to 54 s.", "Together these used 61 vCPU-minutes."]}}